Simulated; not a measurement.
{"formula": "ZrSiO4", "space_group": "I4_1/amd", "property": "the elastic constants, and the bulk, shear and Young's moduli", "method": {"name": "small strains, starting from the crystal as relaxed in revPBE", "program": "our DFT code", "run_in": "revPBE", "as_run": ["Our DFT code strained the relaxed crystal, in revPBE."], "in_general": "The cell is strained slightly along each independent direction, its atoms are relaxed, and the elastic constants are read from the stresses, in the ground state's own method and magnetic order. The moduli are Hill's means for a dense polycrystal at 0 K. They say how a perfect crystal gives at first, and nothing of when it yields or breaks. Our DFT code, VASP or ABINIT gives the forces and stresses, and our own scripts fit the constants to them. Outside our DFT code they also relax the atoms, and they correct VASP's stress for its cutoff."}, "notes": ["Our DFT code strained the relaxed crystal, in revPBE."], "structure": {"origin_choice": 2, "cell": {"a": 6.718, "c": 6.045}, "sites": [["Zr", "4a", 0, 0.75, 0.125], ["Si", "4b", 0, 0.25, 0.375], ["O", "16h", 0, 0.0666, 0.1946]], "relaxed_in": "revPBE", "starting_structure": "a measured one from the Crystallography Open Database"}, "values": {"bulk_modulus_in_GPa": 193, "shear_modulus_in_GPa": 93, "Young's_modulus_in_GPa": 241}, "notes_on_the_results": {"notes": ["Elastic constants in GPa (atoms relaxed under strains of about 1%, x along a and y in the plane of a and b): C₁₁ = 345, C₁₂ = 52.7, C₁₃ = 138, C₃₃ = 426, C₄₄ = 96.0, C₆₆ = 47.0.", "A polycrystal, by Hill's mean: bulk modulus 193 GPa, shear modulus 93.3 GPa, Young's modulus 241 GPa, Poisson's ratio 0.29."]}, "run_times": {"this_calculation": ["Our DFT code, revPBE relaxation in a fixed cell for the elastic constants, 4 runs (12 atoms, 5×5×5 k-mesh): from 9 s (4 steps) to 69 s (7 steps) on 4 vCPUs (Intel Xeon), summing to 2.8 min."]}}